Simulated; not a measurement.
{"formula": "MoS2", "space_group": "P6_3/mmc", "property": "point defect", "of": {"defect": "interstitial S"}, "method": {"name": "r²SCAN+rVV10 supercell at one k-point, searched from several starting structures in PBEsol, corrected for its size, and set against HSE06's band edges", "program": "VASP 6.6.1, with our DFT code for the band edges and the permittivity, and pydefect 0.10.1 for the correction", "known_error": "This sort of defect wasn't checked systematically, but donors' levels deeper than 0.1 eV were 0.4 eV from measured ones on average, and anion vacancies' 0.6 eV; formation energies were 0.5 eV off for Schottky and Frenkel pairs, nearly all in halides, and a like calculation of neutral oxygen vacancies was 0.8 eV off."}, "notes": ["Charges from 0 to −2 were calculated, in a supercell of 54 atoms whose images lie 9.5 Å apart. There, at one mean-value k-point, away from Γ, VASP relaxed seven defect structures with PBEsol, and then, with r²SCAN+rVV10, the best at each charge that the defect held. A relaxation stops, often at its first step in the second functional, once it is predicted to gain under 4 meV more in the first or 8 meV in the second, and that gain is counted. One that runs out of steps may have up to 50 meV left. The size correction (after Kumagai and Oba) uses a static permittivity of 4.2 to 13.5 by axis.", "Only the nearest neighbours are listed, so longer bonds may be left out.", "The remaining notes are on the crystal's structure and ground state.", "A crystal with this formula and space group has been made, but this one began from another, predicted structure, and needn't have the same arrangement of atoms.", "The gap in r²SCAN+rVV10 is typically 20 to 30% too narrow, by our tests."], "caution": "Some of these results are doubtful; see the notes after them.", "values": {"stable_charges": null, "transition_levels": null, "formation_energy_with_fermi_level_at_valence_band_top_eV": null, "formation_energy_with_fermi_level_in_mid_gap_eV": null}, "structure": {"cell": {"a": 3.171, "c": 13.567}, "sites": [["Mo", "2c", "1/3", "2/3", 0.25], ["S", "4e", 0, 0, 0.1353]], "relaxed_in": "r²SCAN+rVV10", "starting_structure": "a calculated one from the Alexandria database"}, "ground_state": {"method": "r²SCAN+rVV10", "program": "our DFT code", "energy_above_hull_meV_per_atom": 24, "magnetic_order": "none"}, "notes_on_the_results": {"notes": ["The band edges are HSE06's, by our DFT code, 1.7 eV apart. Aligned by the mean electrostatic potential, HSE06's valence-band top lies 0.28 eV below r²SCAN+rVV10's, and its conduction-band bottom 0.12 eV above r²SCAN+rVV10's, whose gap is 1.34 eV with the supercell's settings. Unless it is said below, a deep level stays put while those edges move, so its depth changes by that edge's shift.", "The defect's levels aren't settled, since at a charge of −1 the whole cell rearranged. Started from the same rearrangement, the perfect supercell falls by 0.22 eV in PBEsol, so at the search's rough settings the crystal itself isn't stable.", "The study goes on without counting those runs of the defect, so none of the numbers below is settled. That leaves no calculated state at a charge of −1, though one there may be stable. It may lie far lower, so any formation energy below may be far too high, and any charge beyond those that were calculated is a guess. The states that are counted give no level in the gap.", "At a charge of 0, it has 2 S at 2.04 to 2.25 Å.", "Formation energy, not settled: 1.75 eV with the Fermi level in mid-gap (1.75 eV at the valence-band top and 1.75 eV at the conduction-band bottom), under the conditions of growth that favour the defect most, with a chemical potential, counted from the element at 0 K, of 0.00 eV for S, in equilibrium with elemental S. Under the conditions that favour it least, it costs 1.45 eV more.", "At a charge of −1 at least one starting structure didn't settle, or rearranged the whole cell, and is left out. No run was made at a positive charge, since the search stops where PBEsol shows no level of the defect's own for more holes, so such a state isn't ruled out. Not every starting structure settled in the search for a distortion that traps a hole at a charge of −2, so a lower state at a charge of −1 may have been missed.", "These further numbers aren't settled. A state at a charge of −1 isn't counted, since the whole cell rearranged. If it is counted, then by r²SCAN+rVV10's own states, at 0, −1 and −2, (0/−1) lies 0.82 eV below the conduction-band bottom. A carrier in a wide orbital is counted from its band edge there, and moves with it from r²SCAN to HSE06. The energy of so spread an electron depends on the cell. At its one k-point, the perfect crystal's lowest empty level lies 0.30 eV above the conduction-band bottom. A rearranged cell's energy may include the 0.22 eV that the perfect supercell gains too.", "The remaining notes are on the crystal's structure and ground state.", "The crystal lies 24 meV per atom above another structure of this formula, a measured one (COD 1531960) in space group P6_3/mmc too but with its atoms arranged differently."]}, "run_times": {"this_property": ["Our DFT code, r²SCAN single point, 2 runs (6 atoms): 5 s (98 k-points) and 6 s (432 k-points) on 4 vCPUs (AMD EPYC).", "Our DFT code, r²SCAN single point with band energies, 4 runs (6 atoms): from 4 s (98 k-points, bands at 16 k-points) to 6 s (98 k-points, bands at 67 k-points) on 4 vCPUs (AMD EPYC), summing to 20 s.", "Our DFT code, HSE06 single point with band energies (6 atoms, 162 k-points, bands at 1 k-point): 23 s on 16 vCPUs (AMD EPYC).", "Our DFT code, r²SCAN DFPT Γ-point phonons, permittivity and Born charges with their ground state (6 atoms, 162 k-points, further k-points of its own for the field's response): 35 s on 4 vCPUs (AMD EPYC).", "pydefect, finite-size charge corrections, 5 runs: 2 to 3 s each on 4 vCPUs (AMD EPYC), summing to 13 s.", "Its runs, timed or not, include those on the perfect crystal, and any on an element, but not those behind its hull of competing phases."]}}